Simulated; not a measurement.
{"formula": "NiSb", "space_group": "P6_3/mmc", "property": "orbital make-up of the electronic states", "method": {"name": "r²SCAN, with Löwdin's projections of the states", "program": "our DFT code", "known_error": "In our tests on 61 crystals, our DFT code and VASP agreed within 0.05 eV on a centre and 1 point on a share nine times in ten, but another choice of orbitals often changes a share by 10 to 60% of itself, and typically moves a centre by 0.1 eV, or by 0.3 for an early metal's d and 0.7 for a metal's p."}, "notes": ["Our DFT code projects the states on free atoms' orbitals, made orthogonal by Löwdin's method, and our own script averages over energy, so counts and shares are approximate.", "A shell's centre is the mean energy of the middle 80% of its filled states, over all its element's atoms, and its marks are the means around their 10% and 90% points. Its count includes its share of the bonds, so a formally empty shell has one too.", "Energies are from the Fermi level, and states are counted down to −12 eV, or −17 for Sb 5s and Sb 5p. A shell may have gaps between its marks, so its centre is a mean and needn't be a level. Weight in a distant band can pull a mark far out, and the centre too.", "Densities of states are of both spins, and are converged to about 5%, except beside narrow peaks and in dips. Those at the Fermi level are averaged over about 0.1 eV, so beside a steep edge they take in its tail.", "The rest of the states lies in shells that aren't named, such as most elements' outer s, or in no orbital, as between the atoms. Most metals' empty p shells aren't projected on, so their neighbours' counts and shares take in part of that weight.", "These states are calculated without spin–orbit coupling, which would split Sb 5p."], "structure": {"cell": {"a": 3.931, "c": 5.12}, "sites": [["Ni", "2a", 0, 0, 0], ["Sb", "2c", "1/3", "2/3", 0.25]], "relaxed_in": "r²SCAN", "starting_structure": "a measured one from the Crystallography Open Database"}, "values": {"filled_shells": {"Ni 3d": {"electrons_per_atom": 8.9, "centre_eV": -2.3, "lower_mark_eV": -3.9, "upper_mark_eV": -1.1}, "Sb 5s": {"electrons_per_atom": 1.7, "centre_eV": -10.01, "lower_mark_eV": -12.1, "upper_mark_eV": -4.9}, "Sb 5p": {"electrons_per_atom": 3.5, "centre_eV": -4.09, "lower_mark_eV": -7.3, "upper_mark_eV": -1.2}}, "states_at_the_fermi_level_per_eV_per_atom": 0.43, "mean_states_per_eV_per_atom_in_ranges_from_the_fermi_level": {"−1.5 to 0 eV": 0.77, "−0.3 to 0 eV": 0.52, "0 to 0.3 eV": 0.45, "0 to 1.5 eV": 0.43}, "shares_at_the_fermi_level_percent": {"Ni 3d": 50, "Sb 5p": 36, "Sb 5s": 8, "the rest": 6}, "states_at_the_fermi_level_per_eV_per_atom_of_its_element": {"Ni 3d": 0.43, "Sb 5s": 0.071, "Sb 5p": 0.31}}, "ground_state": {"method": "r²SCAN", "program": "our DFT code", "energy_above_hull_meV_per_atom": 0, "magnetic_order": "none"}, "notes_on_the_results": {"notes": ["Within 1.5 eV of the Fermi level the density of states, per eV and atom and averaged over about 0.1 eV, is highest (2.19) at the lower end of that range. Within 1.5 eV of the Fermi level it is lowest (0.29) at +0.95 eV."]}, "run_times": {"this_property": ["Our DFT code, r²SCAN single point with density of states (4 atoms, 700 k-points, 4,693-point k-mesh for the density of states): 8 s on 4 vCPUs (AMD EPYC)."]}}